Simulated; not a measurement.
{"formula": "ZnSiSb2", "space_group": "I-42d", "property": "point defect", "of": {"defect": "interstitial Si"}, "method": {"name": "r²SCAN+rVV10 supercell at one k-point, searched from several starting structures in PBEsol, corrected for its size, and set against HSE06's band edges", "program": "VASP 6.6.1, with our DFT code for the band edges and the permittivity, and pydefect 0.10.1 for the correction"}, "notes": ["Charges from +4 to −2 were calculated, in a supercell of 48 atoms whose images lie 11.2 Å apart. There, at one mean-value k-point, away from Γ, VASP relaxed 26 defect structures with PBEsol, and then, with r²SCAN+rVV10, the best at each charge that the defect held. A relaxation stops, often at its first step in the second functional, once it is predicted to gain under 4 meV more in the first or 8 meV in the second, and that gain is counted. One that runs out of steps may have up to 50 meV left. The size correction (after Kumagai and Oba) uses a static permittivity of 14.8 to 15.1 by axis.", "The remaining notes are on the crystal's structure and ground state.", "Without spin–orbit coupling, a narrow gap in r²SCAN+rVV10 of a compound of Sb, Te, Hg or Tl can be too wide as well as too narrow.", "With spin–orbit coupling a gap in r²SCAN+rVV10 is usually too narrow, so it needn't be nearer the real one than the gap without."], "caution": "Some of these results are doubtful; see the notes after them.", "values": {"host_band_gap_eV": 1.18, "stable_charges": [2, 1, 0, -1, -2], "transition_levels": [{"charges": "+2/+1", "above_valence_band_eV": 0.4, "below_conduction_band_eV": 0.77}, {"charges": "+1/0", "above_valence_band_eV": 0.42, "below_conduction_band_eV": 0.75}, {"charges": "0/-1", "above_valence_band_eV": 0.74, "below_conduction_band_eV": 0.43}, {"charges": "-1/-2", "above_valence_band_eV": 0.8, "below_conduction_band_eV": 0.38}], "formation_energy_with_fermi_level_at_valence_band_top_eV": {"+2": 2.43, "+1": 2.83, "0": 3.25, "-1": 4.0, "-2": 4.79}, "formation_energy_with_fermi_level_in_mid_gap_eV": 3.25, "growth_for_these_energies": {"favours_the_defect": "most", "chemical_potentials_from_elements_at_0_K_eV": {"Si": 0.0}, "in_equilibrium_with": ["the phases into which the crystal would decompose, in its place", "elemental Si"]}, "unpaired_electrons": {"+2": 0, "+1": 1, "0": 0, "-1": 1, "-2": 0}, "capture_of_a_carrier": {"charge_before": -1, "captures": "hole", "zero_phonon_line_eV": 0.74, "relaxation_energy_eV": 0.47, "mean_phonon_energy_meV": null, "huang_rhys_factor": null, "classical_barrier_to_nonradiative_capture_eV": null, "emission_peak_if_radiative_eV": null, "emission_width_at_300_K_eV": null}}, "structure": {"cell": {"a": 6.038, "c": 11.898}, "sites": [["Zn", "4a", 0, 0, 0], ["Si", "4b", 0, 0, 0.5], ["Sb", "8d", 0.2541, 0.25, 0.125]], "relaxed_in": "r²SCAN+rVV10", "starting_structure": "a calculated one from the Alexandria database"}, "ground_state": {"method": "r²SCAN+rVV10", "program": "our DFT code", "energy_above_hull_meV_per_atom": 40, "magnetic_order": "none"}, "notes_on_the_results": {"notes": ["Aligned by the mean electrostatic potential, HSE06's valence-band top lies 0.19 eV below r²SCAN+rVV10's, and its conduction-band bottom 0.16 eV above r²SCAN+rVV10's, whose gap is 0.83 eV with the supercell's settings. These values leave out spin–orbit coupling, which narrows the ground state's gap by 0.19 eV. Unless it is said below, a deep level stays put while those edges move, so its depth changes by that edge's shift.", "At a charge of +2, it has 2 Zn at 2.57 to 2.61 Å, 2 Si at 2.75 Å and 5 Sb at 2.90 to 3.09 Å. At a charge of +1, with one unpaired electron, it has 2 Zn at 2.54 to 2.60 Å, 2 Si at 2.67 Å and 5 Sb at 3.01 to 3.07 Å. At a charge of 0, it has 1 Si at 2.36 Å, 1 Sb at 2.53 Å and 2 Zn at 2.73 Å, and one Sb atom has moved 1.3 Å away from it. At a charge of −1, with one unpaired electron and 39% of the atoms' spin on one Si, it has 2 Si at 2.30 to 2.39 Å and 1 Sb at 2.53 Å, and one Si atom has moved 1.2 Å towards it. At a charge of −2, it has 2 Si at 2.32 to 2.39 Å and 1 Sb at 2.52 Å, and one Si atom has moved 1.4 Å towards it.", "These energies put the crystal 40 meV per atom above its competing phases of other formulas, so it is taken as level with them, which narrows the chemical potentials' range or fixes them.", "At a charge of −1 the defect can capture a hole from the valence-band top, which frees 0.74 eV. The atoms then rearrange, by 38.4 amu^½ Å in mass-weighted distance, and give 0.47 eV to phonons, so the emission peaks at 0.27 eV. An atom moves by 1.5 Å or more, so that distance is too long if a like site lies nearer. By the forces that set off that motion, the phonons' mean energy is 10 meV, and so the Huang–Rhys factor is 47. That makes the band 0.16 eV wide at half its height in the cold, and 0.37 eV at 300 K. The two states' parabolas cross 0.04 eV up, which is the classical barrier to capture without light. Any error in HSE06's gap passes into these energies. One pair of parabolas doesn't describe so long a move, so the phonons' energy, the Huang–Rhys factor and the barrier can't be trusted. By these energies so much of what the capture frees goes to phonons that it would hardly give light, so its peak and width are only for information. In our tests in GaN, this method's emission peaks were 0.15 to 0.9 eV too low.", "The charges +1 and −1 are stable by 0.03 eV at most, which is within this method's error, so they may not all be stable. Each charge's spin was chosen at a k-point that splits degenerate levels, and in PBEsol unless another came close there, so a higher one may be the true one. Only its likeliest places were calculated, so a lower one may have been missed. Only the nearest neighbours are listed, so longer bonds may be left out."], "on_the_method": {"known_error": "This sort of defect wasn't checked systematically, but donors' levels deeper than 0.1 eV were 0.4 eV from measured ones on average, and anion vacancies' 0.6 eV; formation energies were 0.5 eV off for Schottky and Frenkel pairs, nearly all in halides, and a like calculation of neutral oxygen vacancies was 0.8 eV off."}}, "run_times": {"this_property": ["Our DFT code, r²SCAN single point, 2 runs (8 atoms): 7 s (75 k-points) and 12 s (200 k-points) on 4 vCPUs (AMD EPYC).", "Our DFT code, r²SCAN single point with band energies, 2 runs (8 atoms, 5×5×5 k-mesh): 12 s (bands at 24 k-points) and 17 s (bands at 70 k-points) on 4 vCPUs (AMD EPYC).", "Our DFT code, HSE06 single point with band energies (8 atoms, 75 k-points, bands at 5 k-points): 73 s on 16 vCPUs (Intel Xeon).", "Our DFT code, r²SCAN single point with band energies (8 atoms, 5×5×5 k-mesh, bands at 4 k-points): 13 s on 4 vCPUs (Intel Xeon).", "Our DFT code, r²SCAN DFPT Γ-point phonons, permittivity and Born charges with their ground state (8 atoms, 5×5×5 k-mesh, 9×9×9 k-mesh for the density and further k-points of its own for the field's response): 2.8 min on 16 vCPUs (Intel Xeon).", "pydefect, finite-size charge corrections, 25 runs: 2 to 3 s each on 4 vCPUs (AMD EPYC), summing to 62 s.", "Its runs, timed or not, include those on the perfect crystal, and any on an element, but not those behind its hull of competing phases."]}}